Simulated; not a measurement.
{"formula": "Ca4Te3Br2", "space_group": "C2/m", "property": "band gap", "method": {"name": "HSE06, without phonons or spin–orbit coupling, but for the values that name the coupling", "program": "dft", "known_error": "In our tests on 150 semiconductors to which it gave 1 to 4 eV, HSE06 missed the measured gap by 0.3 eV on average, and was up to about 1 eV too narrow in ionic ones."}, "notes": ["HSE06's band edges were sought on its k-mesh, at points where the ground state's bands lie at or near their edges, and where its own levels pointed to a narrower gap. So a place that symmetry doesn't fix is usually taken from those bands, and is only rough.", "The change that spin–orbit coupling makes to the gap is from HSE06 made self-consistent with it.", "In our tests on 16 gaps under 4 eV, HSE06 with the coupling was 0.2 eV narrower than measured on average, and it can be 1 eV narrower in an ionic crystal.", "Coordinates of k are in the reciprocal axes of the conventional cell."], "structure": {"cell": {"a": 14.814, "b": 4.428, "c": 11.018, "beta": 123.61}, "sites": [["Ca", "4i", 0.22, 0, 0.3033], ["Ca", "4i", 0.3993, 0, 0.0991], ["Te", "2a", 0, 0, 0], ["Te", "4i", 0.1809, 0, 0.783], ["Br", "4i", 0.3777, 0, 0.6198]], "relaxed_in": "r²SCAN+rVV10", "starting_structure": "a calculated one from the Alexandria database"}, "values": {"band_gap_eV": 2.97, "gap_type": "indirect", "valence_top_at": "Γ", "conduction_bottom_at": "zone-boundary point k = (1, 0, 0)", "least_direct_gap_eV": 3.33, "least_direct_gap_at": "near k = (0.8, 0, −0.04)", "band_gap_with_spin_orbit_eV": 2.73, "least_direct_gap_with_spin_orbit_eV": 3.15}, "ground_state": {"method": "r²SCAN+rVV10", "program": "dft", "energy_above_hull_meV_per_atom": 44, "band_gap_eV": 2.49, "band_gap_with_spin_orbit_eV": 2.28, "magnetic_order": "none"}, "run_times": {"this_property": ["HSE06 single point with band energies, 2 runs (9 atoms): 21 s (30 k-points, bands at 7 k-points) and 25 s (24 k-points, bands at 1 k-point) on 16 vCPUs (Intel Xeon).", "HSE06+SOC single point with band energies (9 atoms, 24 k-points, bands at 1 k-point): 2.1 min on 16 vCPUs (Intel Xeon).", "Together these used 46 vCPU-minutes."]}}